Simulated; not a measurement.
{"formula": "NiTe2", "space_group": "P-3m1", "property": "relaxed structure and ground state", "method": {"name": "LAK", "program": "VASP 6.6.1", "in_general": "The crystal is relaxed with density functional theory in VASP, a plane-wave PAW code, using LAK, a meta-GGA functional, with spin. DFT starts from a learned potential's guess (PET-MAD or PET-OMat) where that lies near the starting structure, and from the starting structure too where the guess goes far. A few collinear magnetic orders are tried wherever a moment survives, and the relaxation keeps the starting symmetry unless such an order lowers it. All this is at 0 K, for perfectly ordered crystals, without zero-point energy, spin–orbit coupling, a Hubbard U or long-range dispersion forces. VASP gives the energies, forces and stresses, and our own optimiser moves the atoms and the cell, with the stress corrected for the finite cutoff."}, "structure": {"cell": {"a": 3.912, "c": 5.939}, "sites": [["Ni", "1a", 0, 0, 0], ["Te", "2d", "1/3", "2/3", 0.2218]], "relaxed_in": "LAK", "starting_structure": "a measured one from the Crystallography Open Database", "before_relaxation": {"space_group": "P-3m1", "cell": {"a": 3.869, "c": 5.308}, "sites": [["Ni", "1a", 0, 0, 0], ["Te", "2d", "1/3", "2/3", 0.25]]}}, "values": {"volume_Å3_per_atom": 26.23, "density_g_per_cm3": 6.62, "formation_energy_eV_per_atom": -0.136, "band_gap_eV": 0.0, "magnetic_order": "none"}, "measured": ["Measured at an unlisted temperature: a = 3.869 Å and c = 5.308 Å (Tengner, Zeitschrift für anorganische und allgemeine Chemie 239, 126, 1938; COD 1539163). Cells that old were often given in kX units, and so may be 0.2% too short. The relaxed volume is 14.4% larger. In the measured cell, the relaxed fractional coordinates put every atom within 0.15 Å of its measured place."], "notes_on_the_results": {"notes": ["Relaxed NiTe₂: space group P-3m1, 3 atoms in the primitive cell, 26.23 Å³ per atom, 6.62 g/cm³", "Neighbours: Ni has 6 Te at 2.61 Å [NiTe₆ octahedron, angles 83 to 97°]. Te has 3 Ni at 2.61 Å. The shortest Ni–Ni distance is 3.91 Å.", "The strongest bonds, judged by their lengths, form layers, and the shortest contact between those is Te–Te at 4.00 Å.", "Formation energy: −0.136 eV per atom, from ferromagnetic fcc Ni (space group Fm-3m) and trigonal Te (space group P3_121).", "Magnetism: no moments.", "This is the lowest state found from two collinear starts. On the structure relaxed from parallel spins, rougher runs with fewer k-points give the states these energies in meV per Ni: parallel (0.4 μB on Ni), −11.9; no moments, 0. With each relaxed and with the full k-points, none of them keeps its moments.", "Band gap (LAK): none, so it is a metal. The density of states at the Fermi level, averaged over about 0.1 eV, is 0.53 per eV per atom."]}, "run_times": {"this_calculation": ["VASP, LAK single point, 3 runs (3 atoms, light settings): from 48 s (384 k-points) to 2.0 min (384 k-points, spin-polarised) on 4 vCPUs (Intel Xeon), summing to 3.7 min.", "The learned potential PET-OMat, finite-difference Hessian to precondition DFT's relaxation, 6 runs (3 atoms): 8 to 10 s each on 4 vCPUs (Intel Xeon), summing to 54 s.", "VASP, LAK relaxation, 6 runs (3 atoms): from 3.4 min (288 k-points, spin-polarised, 3 steps) to 8.6 min (384 k-points, spin-polarised, 8 steps) on 16 vCPUs, summing to 30 min.", "VASP, LAK single point with band energies (3 atoms, 700 k-points, bands at 190 k-points): 3.2 min on 4 vCPUs (Intel Xeon).", "Together these used 8.4 vCPU-hours."]}}